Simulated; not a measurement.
{"series": "the passivants of one O vacancy (at O221, a vacancy of O) in a stack of amorphous HfO₂ on amorphous In₃GaZn₂O₈, by the passivant", "what_changes": "the passivant", "about": "These values are gathered from the members' own records, and the series may have further members that aren't given here. A pair of members is compared in the methods that have both. The methods disagree on it if two put it in opposite orders, each by more than any stated margin, and it's otherwise too close to tell if one is within that margin. Signs are counted likewise. A percentage is null where the mean size is within the margin. Agreement between methods doesn't show that they're right.", "quantities": [{"quantity": "the binding energy against the free atoms or radicals, in eV, with the Fermi level at mid-gap in amorphous In₃GaZn₂O₈", "methods_and_checks": ["Plane-wave PAW DFT, with waves that fade out about a cutoff of 510 eV and end at 561, the one k-point (¼, ¼, ¼) and 0.01 eV of Gaussian smearing. The meta-GGA r²SCAN and the screened hybrid HSE06 each relaxed all the atoms, at a fixed lattice. The learned potential PET-MAD proposed the forms. Each defect is in its lowest held charge, and a group such as OH is whole unless a note says otherwise. A layer's band edges are calculated apart, in the same functional on a k-mesh, and lined up by the potential at its inner atoms. They are the bulk material's, and lack a thin layer's confinement, though a monolayer's are those of the lone sheet. A crystal's have r²SCAN's shift from spin–orbit coupling, which nothing else has, and a glass's lie in the tails of its bands. Against 10 measured activation energies of H₂'s reaction with dangling bonds and of the H's loss, with zero-point terms, HSE06 was 0.35 eV off on average (16% of their size). That missed our marks, but beat predicting no change between like cases. The others' mean misses were: HISS 0.36 eV (17%), r²SCAN 0.39 eV (18%). At the Si and Ge of a channel, its barriers counted from H₂ in the gas were on average 0.33 eV too low (21%), and its energies to free an H atom 0.48 eV too high (18%). Some of the measured barriers count from H₂ dissolved in the oxide, which could move that first error by 0.1 eV (6%) either way. Those are all in Si, SiGe, SiC or SiO₂, and no other material's, passivant's or step's energy was checked. r²SCAN's anharmonic X–H stretches were on average 2.6% from 12 measured ones, some of them on free surfaces. That failed our check, as it did no better between like cases than predicting no change. Against 10 measured levels of dangling bonds at Si and SiC under SiO₂, HSE06 was 0.58 eV off on average (28% of the gap). That failed our check, as it did no better between like cases than predicting no change. On Si its +1/0 levels were on average 0.31 eV too low (28%), and its 0/−1 levels 0.13 eV too high (12%). On SiC those of a C adatom over a second-layer C, which may not be the measured centre, were 2.01 eV too high (62%). Against 46 measured levels of main-group defects in bulk crystals, placed in the middle of such stacks' channels, HSE06 gave a value for 43, and was 0.13 eV off on average (7% of the gap). That missed our marks, but beat predicting no change between like cases. Against 24 measured levels of transition metals placed likewise, HSE06 was 0.18 eV off on average (13% of the gap). That passed our check. Against 9 measured levels in insulators, which are less surely assigned, HSE06 gave a value for 7, and was 0.54 eV off on average (8% of the insulator's calculated gap), mostly too low. That missed our marks, but beat predicting no change between like cases. Against 36 measured valence offsets at insulators, HSE06 was 0.73 eV off on average (36% of their size), mostly too low. That missed our marks, but beat predicting no change between like cases. HSE06's isotropic hyperfine couplings were a median of 22% from 9 measured ones. That missed our marks, but beat predicting no change between like cases."], "members": [{"member": "F", "note": "At mid-gap HSE06 has the charge +2 when bare, and +1 with the passivant. Bare: In HSE06's charge +2 every held start rebonded, so that the defect left the site at which it was made, or spread into the glass.", "HSE06": 4.27, "HISS": 4.43, "r²SCAN": 4.88}, {"member": "H", "note": "At mid-gap HSE06 has the charge +2 when bare, and +3 with the passivant. In HSE06's charge +3 the passivant has left the vacancy's neighbours, and bonds only to O92. The vacancy has itself moved or spread, so that charge's energies and levels include a rearrangement, which the bare defect's may lack. Bare: In HSE06's charge +2 every held start rebonded, so that the defect left the site at which it was made, or spread into the glass.", "HSE06": 3.64, "HISS": 3.76, "r²SCAN": 3.32}], "agreement": {"margin": 0.05, "all methods": {"on_each_member's_sign": {"agree": 2, "disagree": 0}, "on_each_pair's_order": {"agree": 1, "disagree": 0}}, "HISS against HSE06": {"on_each_member's_sign": {"agree": 2, "disagree": 0}, "on_each_pair's_order": {"agree": 1, "disagree": 0}, "mean_difference": 0.14, "mean_absolute_difference_as_percent_of_the_mean_size": 3.5, "mean_absolute_difference_in_changes_between_members_as_percent_of_their_mean_size": 6.3}, "r²SCAN against HSE06": {"on_each_member's_sign": {"agree": 2, "disagree": 0}, "on_each_pair's_order": {"agree": 1, "disagree": 0}, "mean_difference": 0.145, "mean_absolute_difference_as_percent_of_the_mean_size": 11.8, "mean_absolute_difference_in_changes_between_members_as_percent_of_their_mean_size": 147.6}}}, {"quantity": "the energy that passivation takes up, in eV, with atoms exchanged with their elements and the Fermi level at mid-gap in amorphous In₃GaZn₂O₈", "methods_and_checks": ["Plane-wave PAW DFT, with waves that fade out about a cutoff of 510 eV and end at 561, the one k-point (¼, ¼, ¼) and 0.01 eV of Gaussian smearing. The meta-GGA r²SCAN and the screened hybrid HSE06 each relaxed all the atoms, at a fixed lattice. The learned potential PET-MAD proposed the forms. Each defect is in its lowest held charge, and a group such as OH is whole unless a note says otherwise. A layer's band edges are calculated apart, in the same functional on a k-mesh, and lined up by the potential at its inner atoms. They are the bulk material's, and lack a thin layer's confinement, though a monolayer's are those of the lone sheet. A crystal's have r²SCAN's shift from spin–orbit coupling, which nothing else has, and a glass's lie in the tails of its bands. Against 10 measured activation energies of H₂'s reaction with dangling bonds and of the H's loss, with zero-point terms, HSE06 was 0.35 eV off on average (16% of their size). That missed our marks, but beat predicting no change between like cases. The others' mean misses were: HISS 0.36 eV (17%), r²SCAN 0.39 eV (18%). At the Si and Ge of a channel, its barriers counted from H₂ in the gas were on average 0.33 eV too low (21%), and its energies to free an H atom 0.48 eV too high (18%). Some of the measured barriers count from H₂ dissolved in the oxide, which could move that first error by 0.1 eV (6%) either way. Those are all in Si, SiGe, SiC or SiO₂, and no other material's, passivant's or step's energy was checked. r²SCAN's anharmonic X–H stretches were on average 2.6% from 12 measured ones, some of them on free surfaces. That failed our check, as it did no better between like cases than predicting no change. Against 10 measured levels of dangling bonds at Si and SiC under SiO₂, HSE06 was 0.58 eV off on average (28% of the gap). That failed our check, as it did no better between like cases than predicting no change. On Si its +1/0 levels were on average 0.31 eV too low (28%), and its 0/−1 levels 0.13 eV too high (12%). On SiC those of a C adatom over a second-layer C, which may not be the measured centre, were 2.01 eV too high (62%). Against 46 measured levels of main-group defects in bulk crystals, placed in the middle of such stacks' channels, HSE06 gave a value for 43, and was 0.13 eV off on average (7% of the gap). That missed our marks, but beat predicting no change between like cases. Against 24 measured levels of transition metals placed likewise, HSE06 was 0.18 eV off on average (13% of the gap). That passed our check. Against 9 measured levels in insulators, which are less surely assigned, HSE06 gave a value for 7, and was 0.54 eV off on average (8% of the insulator's calculated gap), mostly too low. That missed our marks, but beat predicting no change between like cases. Against 36 measured valence offsets at insulators, HSE06 was 0.73 eV off on average (36% of their size), mostly too low. That missed our marks, but beat predicting no change between like cases. HSE06's isotropic hyperfine couplings were a median of 22% from 9 measured ones. That missed our marks, but beat predicting no change between like cases."], "members": [{"member": "F", "note": "At mid-gap HSE06 has the charge +2 when bare, and +1 with the passivant. Bare: In HSE06's charge +2 every held start rebonded, so that the defect left the site at which it was made, or spread into the glass.", "HSE06": -3.49, "HISS": -3.78, "r²SCAN": -4.03}, {"member": "H", "note": "At mid-gap HSE06 has the charge +2 when bare, and +3 with the passivant. In HSE06's charge +3 the passivant has left the vacancy's neighbours, and bonds only to O92. The vacancy has itself moved or spread, so that charge's energies and levels include a rearrangement, which the bare defect's may lack. Bare: In HSE06's charge +2 every held start rebonded, so that the defect left the site at which it was made, or spread into the glass.", "HSE06": -1.38, "HISS": -1.5, "r²SCAN": -0.99}], "agreement": {"margin": 0.05, "all methods": {"on_each_member's_sign": {"agree": 2, "disagree": 0}, "on_each_pair's_order": {"agree": 1, "disagree": 0}}, "HISS against HSE06": {"on_each_member's_sign": {"agree": 2, "disagree": 0}, "on_each_pair's_order": {"agree": 1, "disagree": 0}, "mean_difference": -0.205, "mean_absolute_difference_as_percent_of_the_mean_size": 8.4, "mean_absolute_difference_in_changes_between_members_as_percent_of_their_mean_size": 8.1}, "r²SCAN against HSE06": {"on_each_member's_sign": {"agree": 2, "disagree": 0}, "on_each_pair's_order": {"agree": 1, "disagree": 0}, "mean_difference": -0.075, "mean_absolute_difference_as_percent_of_the_mean_size": 19.1, "mean_absolute_difference_in_changes_between_members_as_percent_of_their_mean_size": 44.1}}}]}